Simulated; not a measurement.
{"formula": "Cr2Am(P2O7)2", "space_group": "P-1", "property": "refractive index and optical absorption", "method": {"name": "r²SCAN+U by independent particles, moved to HSE06's gap, without excitons, local fields, phonons or spin–orbit coupling", "program": "dft", "known_error": "In our test on PbTe, whose gap spin–orbit coupling nearly closes, this method falsely made it a solar cell of 28% efficiency."}, "notes": ["Spin–orbit coupling, which is left out, may change the gap and this spectrum.", "HSE06 can hold up moments and open a false gap in a compound that is really a metal, as many with one d electron or a mixed valence are.", "The onsets share the error of HSE06's gap. We have no test on such magnets, and in our tests on four magnetic dioxides of actinides HSE06 missed the measured gap by 0.3 eV on average.", "The remaining notes are on the crystal's structure and ground state.", "Nearly all the compounds of Am from which the hull is built are copies of like elements' compounds, so a missing competing phase is likelier than usual.", "A partly filled 5f shell has several states in r²SCAN, and a calculation can end in one that is up to 0.1 eV per atom above the lowest, with another gap and another ranking of the magnetic orders. In our tests against measurement, r²SCAN bound trivalent americium too weakly, by about 0.8 eV for each Am atom, and tetravalent by 0.4. So it can make americium divalent where it really isn't.", "The ground state's moments on americium are the spins alone, without the orbital moments that spin–orbit coupling brings. In trivalent americium, the usual kind, the orbital moment cancels the spin, so americium may really have no moment.", "r²SCAN puts the filled 5f levels of americium too high and the empty ones too low, so the real gap may be much wider than r²SCAN's, as it was by 1.5 to 2 eV in our tests of three dioxides.", "The ground state's band edges weren't searched for again with spin–orbit coupling, so its gap with that may be too wide. The ground state's two gaps alone don't show whether spin–orbit coupling has inverted the bands.", "With spin–orbit coupling a gap in r²SCAN+U is usually too narrow, unless the bands are inverted, so it needn't be nearer the real one than the gap without.", "r²SCAN+U can choose the wrong magnetic order, or give one to a crystal that really has none."], "caution": "Some of these results are doubtful; see the notes after them.", "values": {"refractive_index_at_long_wavelengths": 1.84, "electronic_permittivity": 3.38, "refractive_index_at_589_nm": 1.94, "refractive_index_at_589_nm_by_polarisation": {"at 38° from a": 1.78, "at 45° from b": 1.81, "at 48° from b": 2.23}, "birefringence_at_long_wavelengths": 0.162, "birefringence_at_589_nm": 0.449, "abbe_number": null, "onset_of_direct_absorption_at_1_per_μm_eV": 1.82, "onset_above_band_gap_eV": 0.01, "onset_of_direct_absorption_at_10_per_μm_eV": 1.88, "direct_absorption_at_589_nm_per_μm": 21, "efficiency_of_an_ideal_solar_cell_0.5_μm_thick_by_direct_absorption_percent": 18.1}, "structure": {"cell": {"a": 6.102, "b": 6.136, "c": 7.694, "alpha": 95.84, "beta": 102.16, "gamma": 106.31}, "sites": [["Cr", "2i", 0.3747, 0.6974, 0.2223], ["Am", "1a", 0, 0, 0], ["P", "2i", 0.179, 0.4565, 0.8045], ["P", "2i", 0.4739, 0.2493, 0.3346], ["O", "2i", 0.0724, 0.6979, 0.2735], ["O", "2i", 0.2059, 0.6446, 0.9607], ["O", "2i", 0.2627, 0.5891, 0.6499], ["O", "2i", 0.3012, 0.3643, 0.236], ["O", "2i", 0.3295, 0.2991, 0.8519], ["O", "2i", 0.4278, 0.0258, 0.2069], ["O", "2i", 0.4557, 0.2249, 0.5228]], "relaxed_in": "r²SCAN+U (U = 1 eV on Cr)", "starting_structure": "a guess, made by putting other elements into another crystal's structure, with its cell estimated from like compounds, by learned potentials and a fit to DFT's volumes"}, "ground_state": {"method": "r²SCAN+U", "program": "dft", "energy_above_hull_meV_per_atom": 25, "magnetic_order": "antiferromagnetic", "kind_of_order_is_decided_in_this_method": false}, "notes_on_the_results": {"notes": ["Spin–orbit coupling takes much of r²SCAN+U's gap, so this spectrum, which lacks it, may be far from the real one.", "Every transition is moved up by 1.37 eV, which makes the least direct gap 1.82 eV, as in HSE06. That is also its band gap, to within 0.02 eV.", "The transition across r²SCAN+U's least direct gap is forbidden or nearly so: its Kane energy 2|p|²/m is under 0.01 eV. No transition at that point up to 3.0 eV higher has a mean Kane energy of 1 eV. But absorption is strong just above that gap, so the transition across the least direct gap doesn't describe the edge.", "Some polarisation reaches 1 per μm at 1.82 eV, and at 2.02 eV all of them do, a spread of 0.20 eV. The first polarisation lies at 35° from b and the last at 44° from c, 84° apart.", "Up to 9 eV, the mean ε₂, smoothed by 0.1 eV, has 5 peaks, of which the lowest in energy and the most prominent are 3.0 at 2.0 eV, 0.53 at 3.0 eV, 0.62 at 5.1 eV and 1.9 at 7.7 eV.", "Light of 589 nm lies above the direct gap, so the index there is the real part of a complex one, which we haven't tested and which can change fast with the wavelength. The mean index doesn't rise from 656 nm to 486, where it is 2.48 and 1.62, so it has no Abbe number.", "The mean indices, the absorption, its onsets and the efficiency are from n and k averaged over the three principal polarisations, whose permittivities are the eigenvalues of the complex tensor. The electronic permittivity is the mean of those eigenvalues in the static limit, and so needn't be the mean index squared. At 589 nm the three polarisations have indices of 1.81, 1.84 and 2.16, and coefficients 4πk/λ of 1.4, 49 and 13 per μm. The principal polarisations aren't all linear here, so their indices differ from those of linear ones, which give the birefringence. The onsets that are given for single polarisations are for linear ones, which needn't be these. Where the polarisations differ much, a real film or powder can be far from their mean, depending on its grains' size and orientation. Strong transitions at lower photon energies push at least one polarisation's ε₁ near or below zero there. Local fields and those transitions' lifetimes would move and weaken that resonance, so the values at this wavelength are only rough.", "Sunlight (AM1.5G) offers 19.4 mA/cm² above the band gap of 1.81 eV, of which a film 500 nm thick on a mirror, with no reflection at its front, absorbs 13.1. With only the radiative loss of a perfect absorber with that gap, a film's efficiency would be 18.1%. That is as uncertain as the absorption near the edge.", "At photon energies where a polarisation has a negative ε₁ and an ε₂ under 0.05, it reflects light and hardly absorbs it, so its k counts as zero in the absorption, the onsets and the efficiency.", "The shift exceeds the gap that it corrects, so the strength of the absorption near the edge is uncertain. Where that absorption is strong, the index is uncertain too, even at long wavelengths. In a magnet one shift for all transitions is crude, and those within an ion's own shell, which colour many such crystals, are missing. With Am, spin–orbit coupling could lower the edge by anything from almost nothing to about 1.2 eV, and no value from this spectrum is corrected for that. If p, d or f levels of Am form a band edge, spin–orbit coupling mixes them, which can brighten a weak or forbidden transition, though not one that parity forbids, and can shrink the spread between polarisations. r²SCAN+U misplaces the f levels of Am, so the transitions from or to them are unreliable."]}, "run_times": {"this_property": ["HSE06 single point with band energies (42 atoms, 18 k-points, bands at 7 k-points, spin-polarised): 27 min on 32 vCPUs (AMD EPYC).", "PBEsol+U single point (42 atoms, 8 k-points, spin-polarised): 21 s on 4 vCPUs (AMD EPYC).", "HSE06 single point (42 atoms, 18 k-points, spin-polarised): 5.2 min on 32 vCPUs (AMD EPYC).", "r²SCAN+U single point with independent-particle optics, 2 runs (42 atoms, 72 k-points, spin-polarised): 92 s (1 k-point for the optics, 92 empty bands) and 1.9 h (162 empty bands, k·p interpolation between the k-points) on 16 vCPUs (Intel Xeon).", "Together these used 48 vCPU-hours."]}}